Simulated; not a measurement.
{"material": "A free film of rutile (P4₂/mnm) GeO2 with (101) faces, 3 layers of cations thick, at its crystal's own lattice, bare", "series": ["A free film of a compound in the phase rutile (P4₂/mnm) with (101) faces, 3 layers of cations thick, at its crystal's own lattice, bare. What changes is the compound.", "A free film of rutile (P4₂/mnm) GeO2 with (101) faces, at its crystal's own lattice, bare. What changes is the thickness."], "method": "Plane-wave PAW DFT in VASP 6.6.1, with static nuclei and a 600 eV cutoff, on a neutral periodic film of Ge6O12 with 14 Å of vacuum and a dipole correction. It was cut from the crystal's r²SCAN+rVV10 structure (indexed on a cell of 4.404, 4.404 and 2.875 Å at 90.0°, 90.0° and 90.0°), with a face of 4.404 × 5.259 Å at 90.0°. Energies are on a 2×3 k-mesh that is shifted off Γ. Levels are on a 4×4 one with Γ, which can miss a band's edge, and so are HSE06's energies, as differences from r²SCAN+rVV10's. One-shot HSE06 is HSE06's energy and levels on r²SCAN+rVV10's orbitals, without self-consistency. There is no vibrational energy, substrate or electrode. The learned potential PET-MAD, with an electrostatic term of ours, relaxed 163 arrangements of a face on 1 cut between the layers of cations, with the inside held, and then 26 whole films. It also relaxed 4 starts made from the forms that like films take at another thickness or strain, in a smaller cell or in a like compound. With steps from PET-MAD, r²SCAN+rVV10 relaxed 3 structures, and this is the lowest that keeps the phase. The others ended +0.00 and -0.60 eV from it. One that only DFT keeps may have little or no barrier against leaving its phase. No larger cell was searched, and no other phase unless this film or a like one fell into it. Every atom was free, with no symmetry. The other functionals' values are single points on that structure and on its crystal's. By our own marks, a film keeps its phase if at most a twentieth of its middle layers' bonds break, as few are new, and as vectors they lie within 0.35 Å of the crystal's on average. A bond that moves by over 1.2 Å counts as broken.", "known_errors": ["r²SCAN+rVV10's bare surface energies, as means over Wulff shapes, against 17 measured on oxides, nearly all by calorimetry on powders: 28% off on average (our mark is 25%), and 7 are too large in size; the changes between them are 79% off (mark 50%), and 37 of 49 go the right way. This missed our marks. The measurements disagree too: monoclinic ZrO2 has 3.45 J/m² by its heat of solution (Radha et al., 2009), and 1.93 by that of adsorbing water (Drazin and Castro, 2015).", "r²SCAN+rVV10's shifts of the outer atoms, against 18 from diffraction on TiO2, Al2O3, MgO and ZnO: 64% off on average (our mark is 40%), and 12 are too large in size; 16 of 18 have the right sign. This missed our marks.", "The crystals' ionisation energies in HSE06, one-shot or self-consistent, against 9 from photoemission on oxides and GaN: 7% off on average (our mark is 10%), and 3 are too large in size; the changes between them are 71% off (mark 50%), and 24 of 27 go the right way. This missed our marks.", "A search with twice the effort, from another seed, found a lower form, by over 0.02 J/m², in 0 of 40 bare films that keep their phase. The largest gain was 0.00 J/m², or 0% of their mean surface energy.", "The records give the forms so found, but a film with no such start may have missed as much.", "In PBEsol, Quantum ESPRESSO's energies for each area differ from VASP's by 1.1% on average, in 82 of our bare films.", "On average over the 15 of our bare GeO2 films that had both, one-shot HSE06 differs from self-consistent HSE06 by 0.5% in the energy for each area, +0.01 eV (+0.1%) in the ionisation energy and -0.02 eV (-0.6%) in the gap."], "doubts": ["Some of these results are doubtful; see the notes after them."], "thickness_at_the_crystal's_density_nm": 0.72, "r²SCAN+rVV10_phase": "Of the 24 bonds that its middle has as cut, it has broken 0, and it has made 0 new. As vectors they lie 0.28 Å from the crystal's. The coordination there is 6.0. So it keeps its phase. It is only metastable, as another film that was found lies 0.60 eV a cell (100 meV per cation) lower in r²SCAN+rVV10, at the same lattice. Of the 24 bonds that that one's middle has as cut, it has broken 6, and it has made 2 new. As vectors they lie 0.71 Å from the crystal's. The coordination there is 5.9. So it has left its phase, as it was cut. Of the compound's crystals that we calculated, each turned and strained to fit, the nearest to its middle is α-PbO₂-type (Pbcn), with the atoms a root-mean-square 0.75 Å off, and the next is rutile (P4₂/mnm), at 0.78 Å. That is no close fit.", "energies": {"about": "The film's energy over that of its crystal, for the area of its two faces, so it's their mean.", "surface_energy_J_per_m2": {"r²SCAN+rVV10": 2.074, "r²SCAN": 1.805, "PBEsol": 1.625, "LDA": 1.959, "one-shot HSE06": 1.592, "HSE06": 1.583, "spread_as_percent_of_the_main_value": 24}, "the_compound's_usual_phase": "rutile (P4₂/mnm)", "the_film's_energy_over_that_phase's_crystal_meV_per_cation": {"r²SCAN+rVV10": 999.2, "r²SCAN": 870.1, "PBEsol": 783.0, "LDA": 944.0, "one-shot HSE06": 767.2, "HSE06": 762.9}}, "r²SCAN+rVV10_stress": {"about": "The film's stress beyond its crystal's, as the mean of its two faces. It's positive where a face would shrink, and x is along the cell's first axis.", "surface_stress_N_per_m": {"xx": -0.9, "yy": -0.45, "xy": 0.0}}, "levels_eV": {"the_top's_vacuum_over_the_bottom's": {"r²SCAN+rVV10": 0.0, "r²SCAN": 0.0, "PBEsol": 0.0, "LDA": 0.0, "HSE06": 0.0}, "about_the_edges": "Against the vacuum beside each face. The film's own edges are its last filled and first empty levels, wherever in the film they lie. The crystal's edges are those of the bulk, placed by the mean potential at the middle layers' cations, so they leave out surface states and confinement.", "the_film's_own_edges": {"r²SCAN+rVV10": {"top": {"ionisation_energy": 7.68, "electron_affinity": 5.3}, "bottom": {"ionisation_energy": 7.68, "electron_affinity": 5.3}, "gap": 2.38}, "one-shot HSE06": {"top": {"ionisation_energy": 8.57, "electron_affinity": 4.96}, "bottom": {"ionisation_energy": 8.56, "electron_affinity": 4.96}, "gap": 3.61}, "HSE06": {"top": {"ionisation_energy": 8.53, "electron_affinity": 4.91}, "bottom": {"ionisation_energy": 8.53, "electron_affinity": 4.9}, "gap": 3.63}}, "the_crystal's_edges": {"r²SCAN+rVV10": {"top": {"ionisation_energy": 7.54, "electron_affinity": 5.08}, "bottom": {"ionisation_energy": 7.54, "electron_affinity": 5.08}, "gap": 2.46}, "one-shot HSE06": {"top": {"ionisation_energy": 8.44, "electron_affinity": 4.76}, "bottom": {"ionisation_energy": 8.44, "electron_affinity": 4.76}, "gap": 3.68}, "HSE06": {"top": {"ionisation_energy": 8.4, "electron_affinity": 4.67}, "bottom": {"ionisation_energy": 8.4, "electron_affinity": 4.67}, "gap": 3.73}}}, "r²SCAN+rVV10_structure": {"about": "Coordinations are Hoppe's effective ones, with their weighted bond lengths. An anion's charge is Bader's, with its hydrogens'. A face's anions are those down to 1.2 Å under its outer layer of cations.", "space_group_within_0.05_A": "P2_1/c", "its_cut_leaves_two_like_faces": true, "the_crystal": {"coordination": 6.0, "bond_A": 1.887, "bader_charge_e": 2.59, "anions": ["4 O on 3 cations at 1.89 Å, -1.30 e"]}, "layers_of_cations_from_the_top": {"coordination": [4.0, 6.0, 4.0], "bond_A": [1.797, 1.876, 1.797], "bader_charge_e": [2.44, 2.59, 2.44]}, "spacings_between_them_A": [2.429, 2.429], "their_changes_from_the_crystal's_percent": [0.9, 0.9], "each_face's_anions_and_any_foreign_ones_inside": {"top": ["4 O on 2 cations at 1.82 Å, -1.22 e"], "bottom": ["4 O on 2 cations at 1.82 Å, -1.22 e"]}, "cell_A": [[4.404, 0.0, 0.0], [0.0, 5.259, 0.0], [0.0, 0.0, 20.6]], "fractional_positions": {"O": "0.1673 0.3170 0.6602; 0.3316 0.8170 0.6602; 0.6790 0.3110 0.5839; 0.8200 0.8109 0.5839; 0.2239 0.0605 0.5347; 0.2751 0.5604 0.5347; 0.7239 0.0218 0.4653; 0.7750 0.5218 0.4653; 0.3199 0.2713 0.4161; 0.1789 0.7713 0.4161; 0.6672 0.7656 0.3398; 0.8316 0.2656 0.3398", "Ge": "0.4157 0.5367 0.6179; 0.0831 0.0367 0.6179; 0.4995 0.2910 0.5000; 0.9995 0.7910 0.5000; 0.5833 0.0459 0.3821; 0.9155 0.5459 0.3821"}}, "notes_on_the_results": {"doubts": ["Any faces with which it leaves its phase are passed over, so its faces needn't be those that it has at other thicknesses.", "No barrier towards the lower film was calculated, so this one may only rest on a shoulder on the way there."]}, "run_times": ["a crystal's r²SCAN+rVV10 relaxation in VASP, with steps from PET-MAD, 2 runs (6 to 12 atoms): 347 to 884 s each on 16 vCPUs (AMD EPYC).", "a search of the faces with the learned potential PET-MAD, 2 runs (18 atoms): 89 to 118 s each on 16 vCPUs (AMD EPYC, Intel Xeon).", "a film's r²SCAN+rVV10 relaxation in VASP, with steps from PET-MAD, 3 runs (18 atoms): 391 to 1,672 s each on 16 vCPUs (AMD EPYC, Intel Xeon).", "relaxations with the learned potential PET-MAD (18 atoms): 30 s on 8 vCPUs (AMD EPYC).", "a film's single points in VASP, in r²SCAN+rVV10, r²SCAN, PBEsol and the LDA, with Bader's charges by critic2 (18 atoms): 364 s on 16 vCPUs (AMD EPYC).", "a film's one-shot HSE06 single point in VASP, after one in r²SCAN+rVV10 (18 atoms): 415 s on 16 vCPUs (AMD EPYC).", "a film's HSE06 single point in VASP, after one in r²SCAN+rVV10 (18 atoms): 2,693 s on 32 vCPUs (AMD EPYC).", "a crystal's single points in VASP, in r²SCAN+rVV10, r²SCAN, PBEsol and the LDA, with Bader's charges by critic2 (6 atoms): 152 s on 8 vCPUs (Intel Xeon).", "a crystal's one-shot HSE06 single point in VASP, after one in r²SCAN+rVV10, 2 runs (6 atoms): 217 to 287 s each on 16 vCPUs (Intel Xeon).", "a crystal's HSE06 single point in VASP, after one in r²SCAN+rVV10, 2 runs (6 atoms): 3,071 to 4,934 s each on 32 vCPUs (AMD EPYC).", "a crystal's single points in VASP, in r²SCAN+rVV10, r²SCAN, PBEsol and the LDA, with Bader's charges by critic2 (6 atoms): 267 s on 16 vCPUs (AMD EPYC)."]}